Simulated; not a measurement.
{"formula": "Mg4Pd2Au3", "space_group": "C2/m", "property": "Mössbauer parameters", "of": {"nucleus": "197Au"}, "method": {"name": "r²SCAN", "program": "dft", "known_error": "Those of linear gold(I) were 11 to 38% too small, and those of square-planar gold(III) up to 1.9 mm/s off, most of all where the measured one is near zero."}, "notes": ["Spin–orbit coupling is left out, which can move the gradients at and beside Au. In our tests it moved some heavy elements' by next to nothing, and Bi's in Bi₂Se₃ by over half.", "The line was fitted to shifts from −1.47 to +2.45 mm/s, so one outside that range may be further off."], "values": {"sites": {"Au1": {"isomer_shift_mm_per_s": null, "quadrupole_splitting_mm_per_s": 1.75, "Vzz_1e21_V_per_m2": 16.2, "asymmetry": 0.37, "Vzz_axis": "at 48° to its shortest bond (to Mg)"}, "Au2": {"isomer_shift_mm_per_s": null, "quadrupole_splitting_mm_per_s": -0.9, "Vzz_1e21_V_per_m2": -8.16, "asymmetry": 0.49, "Vzz_axis": "at 28° to its shortest bond (to Mg)"}}}, "structure": {"cell": {"a": 8.633, "b": 4.119, "c": 8.598, "beta": 101.67}, "sites": [["Mg", "4i", 0.0182, 0, 0.3328], ["Mg", "4i", 0.3368, 0, 0.1108], ["Pd", "4i", 0.3259, 0, 0.786], ["Au", "2a", 0, 0, 0], ["Au", "4i", 0.3378, 0, 0.4325]], "relaxed_in": "r²SCAN", "starting_structure": "a calculated one from the Alexandria database"}, "ground_state": {"method": "r²SCAN", "program": "dft", "energy_above_hull_meV_per_atom": 26, "magnetic_order": "none"}, "notes_on_the_results": {"notes": ["The parameters are for atoms at rest. Velocities are for the γ ray of 77.3 keV. The splitting has the sign of eQVzz, for the ground level's tabulated quadrupole moment Q of +547 mb (Stone, IAEA, INDC(NDS)-0833, 2021). A site's number counts its element's sites in the structure's order.", "At Au1 the isomer shift comes out as +3.84 mm/s.", "At Au2 the isomer shift comes out as +2.81 mm/s.", "By Löwdin's projections in the DFT code, Au1's d orbitals hold 9.80 electrons, and dxy + dx²−y² − (dxz + dyz)/2 − dz² is −0.01, with z along the axis of Vzz; Au2's d orbitals hold 9.80 electrons, and dxy + dx²−y² − (dxz + dyz)/2 − dz² is 0.00, with z along the axis of Vzz. These counts move charge from anions to cations, so they compare only between sites with like neighbours, and to about 0.03 electron. A positive imbalance makes Vzz more positive, but uneven p orbitals, which aren't counted, often outweigh it.", "The isomer shift is against a source in Pt, from the density at the nucleus by a straight line that is fitted to the measured shifts of 12 sites. It misses those by nearly a fifth of their range, so the shift isn't given as a value."]}, "run_times": {"this_property": ["r²SCAN single point with electric field gradients (9 atoms, 2,560 k-points): 43 s on 16 vCPUs (Intel Xeon).", "r²SCAN single point with electric field gradients on a coarser k-mesh as a check (9 atoms, 1,296 k-points): 2.1 min on 4 vCPUs (Intel Xeon).", "r²SCAN single point (9 atoms, 576 k-points): 22 s on 16 vCPUs (AMD EPYC).", "Together these used 26 vCPU-minutes."]}}